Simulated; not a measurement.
{"formula": "Sr2RuInN", "space_group": "P4/mmm", "property": "band gap", "method": {"name": "HSE06, without phonons or spin–orbit coupling, but for the values that name the coupling", "program": "dft", "known_error": "In our tests HSE06 closed several narrow gaps, of up to 0.3 eV, and an optical one of 0.75 eV. A zero can also be false where the real crystal has a lower symmetry."}, "notes": ["The calculation keeps the crystal's symmetry, so it could miss a gap that needs orbitals or charges to order, or atoms to pair."], "values": {"band_gap_eV": 0.0, "band_gap_with_spin_orbit_eV": 0.0}, "structure": {"cell": {"a": 5.473, "c": 3.828}, "sites": [["Sr", "2e", 0, 0.5, 0.5], ["Ru", "1a", 0, 0, 0], ["In", "1c", 0.5, 0.5, 0], ["N", "1b", 0, 0, 0.5]], "relaxed_in": "r²SCAN", "starting_structure": "a calculated one from the Alexandria database"}, "ground_state": {"method": "r²SCAN", "program": "dft", "energy_above_hull_meV_per_atom": 105, "band_gap_eV": 0.0, "magnetic_order": "none"}, "notes_on_the_results": {"notes": ["When HSE06 is made self-consistent with spin–orbit coupling, there is still no gap."]}, "run_times": {"this_property": ["HSE06 single point with band energies (5 atoms, 175 k-points, bands at 8 k-points): 16 s on 16 vCPUs (AMD EPYC).", "HSE06 single point (5 atoms, 175 k-points): 12 s on 16 vCPUs (AMD EPYC).", "r²SCAN+SOC single point with band energies (5 atoms, 216 k-points, with a search for the band edges over many further k-points): 11 s on 16 vCPUs (AMD EPYC).", "HSE06+SOC single point with band energies (5 atoms, 175 k-points, bands at 3 k-points): 80 s on 16 vCPUs (AMD EPYC).", "Together these used 32 vCPU-minutes."]}}